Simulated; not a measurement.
{"formula": "Sc5Co4Pd", "space_group": "P4/mmm", "property": "magnetic moments under pressure", "method": {"name": "r²SCAN, from cells of slightly less and more volume with the shape and atoms relaxed, at 0 K", "program": "dft", "known_error": "In our tests of r²SCAN on three strongly magnetic metals, the net moment's fall with pressure was within 12% of the measured one in two of them, but three times too small in YFe₂, and in 29 crystals whose d ln m/d ln V was 1 or more, another meta-GGA found no magnetic order in half, and typically differed by a factor of two in the rest."}, "notes": ["The remaining notes are on the crystal's structure and ground state.", "r²SCAN puts the magnetic metals Cr, Fe and Co too low in energy beside many of their compounds, so one that has been made can seem unstable, most of all where that element is among its competing phases.", "r²SCAN can give a metal moments that are too large, or that the real one lacks, and can choose the wrong order."], "values": {"log_moment_slope_with_log_volume": 1.96, "hydrostatic_bulk_modulus_GPa": 104}, "structure": {"cell": {"a": 3.173, "c": 15.884}, "sites": [["Sc", "1a", 0, 0, 0], ["Sc", "2g", 0, 0, 0.1959], ["Sc", "2g", 0, 0, 0.3911], ["Co", "2h", 0.5, 0.5, 0.099], ["Co", "2h", 0.5, 0.5, 0.298], ["Pd", "1d", 0.5, 0.5, 0.5]], "relaxed_in": "r²SCAN", "starting_structure": "a calculated one from the Open Quantum Materials Database"}, "ground_state": {"method": "r²SCAN", "program": "dft", "energy_above_hull_meV_per_atom": 4, "magnetic_order": "ferromagnetic"}, "notes_on_the_results": {"notes": ["With 2% less and more volume (steps of 0.02 in ln V), and the shape and atoms relaxed, in the same magnetic order, the pressure changes by +2.16 and −1.99 GPa, which is a bulk modulus of 104 GPa. Each 1% of volume changes a by 0.34% and c by 0.31%.", "The integral of the spin density's size, which is 0.88 μB per atom, changes by −3.94% when squeezed and by +3.90% when stretched, so d ln m/d ln V is 1.96. The net moment changes by +0.020 and −0.023 μB per formula unit."]}, "run_times": {"this_property": ["r²SCAN relaxation in a fixed cell, 7 runs (10 atoms, 576 k-points, spin-polarised): from 18 s (1 step) to 31 s (3 steps) on 16 vCPUs (AMD EPYC), summing to 2.9 min."]}}